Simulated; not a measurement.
{"formula": "Zn3BeTe4", "space_group": "I-42m", "property": "point defect", "of": {"defect": "Te on Zn's site", "site": ["Zn", "2a", 0, 0, 0]}, "method": {"name": "HSE06 supercell at one k-point, with the atoms held where r²SCAN+rVV10 left them after a search in PBEsol, and corrected for its size", "program": "VASP 6.6.1, with our DFT code for the band gap and the permittivities, and pydefect 0.10.1 for the correction"}, "notes": ["Charges from +4 to −2 were calculated, in a supercell of 48 atoms whose images lie 11.2 Å apart. There, at one mean-value k-point, away from Γ, VASP relaxed 27 defect structures with PBEsol, and then, with r²SCAN+rVV10, the best at each charge that the defect held. A relaxation stops, often at its first step in the second functional, once it is predicted to gain under 4 meV more in the first or 8 meV in the second, and that gain is counted. One that runs out of steps may have up to 50 meV left. The size correction (after Kumagai and Oba) uses a static permittivity of 9.8 to 9.9 by axis. Of two sites it is on the one that is lowest at a charge of +4, by 0.08 eV in PBEsol. Its other charges were started only there, and on another site its levels may differ.", "Only the nearest neighbours are listed, so longer bonds may be left out.", "The remaining notes are on the crystal's structure and ground state.", "The gap in r²SCAN+rVV10 is typically 20 to 30% too narrow, by our tests.", "With spin–orbit coupling a gap in r²SCAN+rVV10 is usually too narrow, so it needn't be nearer the real one than the gap without."], "caution": "Some of these results are doubtful; see the notes after them.", "values": {"host_band_gap_eV": 2.78, "stable_charges": [2, 1, 0, -1, -2], "transition_levels": [{"charges": "+2/+1", "above_valence_band_eV": 0.07, "below_conduction_band_eV": 2.71}, {"charges": "+1/0", "above_valence_band_eV": 0.47, "below_conduction_band_eV": 2.32}, {"charges": "0/-1", "above_valence_band_eV": 1.53, "below_conduction_band_eV": 1.26}, {"charges": "-1/-2", "above_valence_band_eV": 1.57, "below_conduction_band_eV": 1.22}]}, "structure": {"cell": {"a": 5.972, "c": 11.918}, "sites": [["Zn", "2a", 0, 0, 0], ["Zn", "4d", 0, 0.5, 0.25], ["Be", "2b", 0, 0, 0.5], ["Te", "8i", 0.2368, 0.2368, 0.3802]], "relaxed_in": "r²SCAN+rVV10", "starting_structure": "a calculated one from the Alexandria database"}, "ground_state": {"method": "r²SCAN+rVV10", "program": "our DFT code", "energy_above_hull_meV_per_atom": 6, "magnetic_order": "none"}, "notes_on_the_results": {"notes": ["VASP then ran HSE06 on five of the defect's structures and on the perfect cell, with the atoms held. Those are the states that were stable in r²SCAN or might become so, and the hybrid hasn't tested any other charge. The valence-band top is the perfect cell's highest level, moved by r²SCAN's step from its k-point to the true top, and the gap of 2.8 eV is HSE06's by our DFT code. These values leave out spin–orbit coupling, which narrows the ground state's gap by 0.27 eV.", "As the Fermi level rises through the gap, the defect's charge goes from +2 to +1, then 0, then −1, then −2. (+2/+1) lies 0.07 eV above the valence-band top and 2.71 eV below the conduction-band bottom. (+1/0) lies 0.47 eV above the valence-band top and 2.32 eV below the conduction-band bottom. (0/−1) lies 1.53 eV above the valence-band top and 1.26 eV below the conduction-band bottom. (−1/−2) lies 1.57 eV above the valence-band top and 1.22 eV below the conduction-band bottom.", "Counting from the valence-band top, the study from r²SCAN+rVV10's energies, in the same gap, has (+2/+1) at 0.08 eV; (+1/0) at 0.55 eV; (0/−1) at 1.45 eV; (−1/−2) at 1.58 eV.", "At a charge of +2, it has 4 Te at 2.94 to 2.97 Å, where Zn had 4 Te at 2.64 Å. At a charge of +1, with one unpaired electron and 86% of the atoms' spin on two Te, it has 4 Te at 2.87 to 3.32 Å, where Zn had 4 Te at 2.64 Å, and lies 0.6 Å off the site. At a charge of 0, it has 3 Te at 2.84 to 2.93 Å, where Zn had 4 Te at 2.64 Å (of which 1 Te is now 3.61 Å away), and lies 0.9 Å off the site. At a charge of −1, with one unpaired electron and 82% of the atoms' spin on two Te, it has 3 Te at 2.84 to 3.25 Å and 1 Zn at 3.16 Å, where Zn had 4 Te at 2.64 Å (of which 1 Te is now 3.61 Å away), and lies 1.3 Å off the site, and one Te atom has moved 0.8 Å away from the defect's site. At a charge of −2, it has 2 Zn at 2.71 to 2.76 Å and 2 Te at 2.80 to 3.04 Å, where Zn had 4 Te at 2.64 Å (of which 2 Te are now 3.59 to 3.61 Å away), and lies 1.5 Å off the site, and one Te atom has moved 1.3 Å away from the defect's site, and two Te have formed a bond of 3.16 Å.", "That near the valence-band top, and at so high a charge, (+2/+1) may not lie in the gap at all, given the error of the correction for the cell's size.", "The charge −1 is stable by only 0.02 eV, which is within this method's error, so it may not be stable at all. HSE06 often makes so wide a gap too narrow, by a few tenths of an eV or, in the widest, by over 2 eV, so levels may lie further from one edge or both than is given, and one just inside the true gap may be missed."], "on_the_method": {"known_error": "This sort of defect wasn't checked systematically, but donors' levels deeper than 0.1 eV were 0.3 eV from measured ones on average, and anion vacancies' 0.5 eV."}}, "run_times": {"this_property": ["Our DFT code, r²SCAN single point, 2 runs (8 atoms): 8 s (200 k-points) and 13 s (75 k-points) on 4 vCPUs.", "Our DFT code, r²SCAN single point with band energies, 2 runs (8 atoms, 75 k-points): 8 s (bands at 25 k-points) and 21 s (bands at 49 k-points) on 4 vCPUs.", "Our DFT code, HSE06 single point with band energies (8 atoms, 75 k-points, bands at 4 k-points): 79 s on 16 vCPUs (AMD EPYC).", "Our DFT code, r²SCAN single point with band energies (8 atoms, 5×5×5 k-mesh, bands at 4 k-points): 10 s on 4 vCPUs (AMD EPYC).", "Our DFT code, r²SCAN DFPT Γ-point phonons, permittivity and Born charges with their ground state (8 atoms, 75 k-points, 7×7×7 k-mesh for the density and further k-points of its own for the field's response): 51 s on 16 vCPUs (AMD EPYC).", "pydefect, finite-size charge corrections, 30 runs: 2 to 3 s each on 4 vCPUs (AMD EPYC), summing to 66 s.", "Its runs, timed or not, include those on the perfect crystal, and the semilocal search for the defect's structures."]}}